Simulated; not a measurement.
{"formula": "Zr2As2TeS", "space_group": "Imm2", "property": "optical response and colour of a metal", "method": {"name": "r²SCAN", "program": "dft", "known_error": "In our tests on 21 metals, its reflectance near 633 nm missed the measured one by 4 percentage points in the median, but by 19 to 28 in copper, TiN and AuAl₂, and in an earlier test by 38 in VN."}, "notes": ["The spectrum is that of independent particles, without local fields or spin–orbit coupling. The free electrons' damping isn't calculated, but taken as 0.1 eV. The transitions between bands are smeared by 0.1 eV, and their lifetimes, which would smooth peaks and dips, are left out.", "A reflectance is a flat surface's at normal incidence, and the colour is that of its mirror reflection in daylight. They and ε are means over polarisations. The film is free-standing and has that mean ε, and the sunlight is AM1.5G. The sphere is far smaller than the wavelength, and a value for a range is a mean over photon energy. The dip is the lowest clear local minimum from 390 to 750 nm, and its place is only rough."], "caution": "Some of these results are doubtful; see the notes after them.", "structure": {"cell": {"a": 3.683, "b": 5.32, "c": 13.068}, "sites": [["Zr", "2a", 0, 0, 0], ["Zr", "2a", 0, 0, 0.2559], ["As", "4d", 0, 0.2387, 0.625], ["Te", "2b", 0, 0.5, 0.3323], ["S", "2b", 0, 0.5, 0.9081]], "relaxed_in": "r²SCAN", "starting_structure": "a calculated one from the Open Quantum Materials Database"}, "values": {"unscreened_plasma_energy_of_free_electrons_eV": null, "polarisation_of_plasmon_and_onset": "none, as they are those of the mean ε", "lowest_plasmon_eV": null, "interband_onset_eV": null, "reflectance_percent": {"450 nm": 41, "550 nm": 44, "633 nm": 44, "650 nm": 45}, "permittivity_at_633_nm": {"ε1": 7.4, "ε2": 14}, "dip_in_reflectance": {"wavelength_nm": 420, "reflectance_percent": 41}, "interband_ε2": {"0.5 eV": 38, "0.75 eV": 22, "1 eV": 17, "1.25 eV": 15, "1.5 eV": 26, "2 eV": 14, "3 eV": 12, "5 eV": 13}, "colour_CIELAB": {"L*": 72, "a*": -1, "b*": 3, "C*": 3}, "sunlight_absorbed_by_an_opaque_piece_percent": 53, "daylight_through_a_10_nm_film_percent": 31, "width_of_hyperbolic_range_eV": 0.0, "absorption_of_a_small_sphere_in_water_um2_per_um3": {"400 to 700 nm": 11, "700 to 1350 nm": 5.4}, "mean_interband_ε2_from_800_to_2500_nm": 21}, "ground_state": {"method": "r²SCAN", "program": "dft", "energy_above_hull_meV_per_atom": 90, "magnetic_order": "none"}, "notes_on_the_results": {"notes": ["In this method it is a semimetal, whose few free carriers depend on how the Fermi level is smeared. Their plasma energy comes out about 0.7 eV (0.9 along a, 0.4 along b and 0.5 along c), which is too rough to count as a value, and the plasmon gets none either.", "Up to 8 eV, the mean ε₂ of the transitions between bands has local peaks of 26 at 1.5 eV and 20 at 3.5 eV. It is already over 1 at 0.3 eV, the lowest energy that is looked at, so no onset is given.", "At 633 nm, by axis, ε is 11 + 9.0i along a, −1.5 + 23i along b and 12 + 11i along c. Depending on the polarisation, it reflects 37% along a, 57% along b and 39% along c, a contrast of 21 points by the unrounded values.", "The absorption of a small sphere of it in water has no strong, clear peak between 0.5 and 5 eV, but rises to 38 μm² per μm³ by 5 eV. The sphere's plasmon needs ε₁ near −3.5 and a small ε₂.", "From 4.84 eV to 5.74 eV, ε₁ is negative for one polarisation and positive for another, and that is the widest of several such stretches. But to count as hyperbolic it has to be larger in size than ε₂ in both, and no such range is 0.05 eV wide. Within that stretch it comes nearest at 5.03 eV, where ε is 1.8 + 10i along a, −2.7 + 16i along b and 0.16 + 12i along c.", "The remaining notes are on the crystal's structure and ground state.", "The ground state's bands, in r²SCAN, touch or overlap only slightly, and that functional can close a real gap."]}, "run_times": {"this_property": ["r²SCAN single point with independent-particle optics (6 atoms, 480 k-points, 240-point k-mesh for the optics, 86 bands, k·p interpolation between the k-points): 48 s on 4 vCPUs (AMD EPYC)."]}}